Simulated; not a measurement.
{"material": "amorphous SiO₂/largely crystalline HfO₂ with an oxide layer of 75% Y and 25% Li", "family": "dipole layers between amorphous silica and largely crystalline hafnia", "design": {"dopant": "Li", "codopant": "Y", "share": 75}, "added_cations_1e14_per_cm2": {"Li": 1.81, "Y": 5.44}, "method": "Learned potentials made this structure. NEP89 quenched the two films, and PET-MAD relaxed them, and then, with every mass set to 25 u, melted the middle of the stack at 5000 K, held it at 3200 K for 4.5 ps, cooled it to 1400 K in 9 ps and then to 100 K, and relaxed it. r²SCAN at 500 eV (PAW, Γ point, dipole correction) then relaxed it for up to 12 steps, towards 0.12 eV/Å. Atoms tagged 0 stayed where the potentials put them, and those tagged 2 moved as one body. The undoped stacks' and crystalline oxides' values were calculated beforehand in the DFT code, with the same PAW files. A threshold shift is the vacuum step of a blank, which is the same stack with a layer of HfO₂, less this stack's.", "check_against_measurements": "This method missed its check: for six elements, differences between mean shifts were 0.32 V off, where 0.25 was allowed and predicting no change gives 0.44. That supports a large change's direction, and not its size. The other quantities are unchecked. No measured shift was compared for Li. Measured with Y alone, in other stacks: −0.14 V for 0.1 nm of its oxide, and −0.22 V for 0.7 nm (Zheng et al., IEEE Transactions on Electron Devices, 2022).", "limits": "There is no silicon channel, gate metal or fixed charge, and the layer was put at the interface by hand. The potentials have no explicit long-range electrostatics. PET-MAD's energies favour large dipoles more than r²SCAN's do, so it probably exaggerates differences between layers. The slab's free faces can set its gap. The melt's height is fixed by an assumed volume for each oxide, which the added thickness mostly repeats.", "note": "This is one small glass. Its step scatters from glass to glass by 0.6 to 1.2 V, depending on the layer, so only the mean of many is a prediction. A state's shares are as the DFT code divides it among the atoms, and another division would give other shares.", "zero_of_the_shifts": "The blank only adds HfO₂ to HfO₂, which should shift nothing, yet its vacuum step lies 0.26 ± 0.05 V from that of the stack with no layer, for an unknown cause. So the zero of these shifts is unsure by about that much, and those from the blank were mostly more negative than the measured ones.", "threshold_shift_of_all_cells_V": {"mean": -0.529, "standard_error": 0.073, "cells": 128, "mean_from_the_stack_with_no_layer": -0.265}, "r2SCAN": {"vacuum_step_hafnia_less_silica_eV": -1.427, "slab_gap_eV": 4.069, "highest_filled_state_shares": {"O": 0.96, "Si": 0.01, "Hf": 0.02, "Y": 0.01, "Li": 0.0}, "lowest_empty_state_shares": {"O": 0.39, "Si": 0.0, "Hf": 0.61, "Y": 0.0, "Li": 0.0}, "threshold_shift_V": -0.414, "largest_force_left_eV_per_angstrom": 0.345, "dopants": {"Li": {"effective_coordination_number": 3.07, "oxygen_bond_angstrom": 2.001, "share_of_its_oxygens_on_Si": 1.0, "share_of_its_oxygens_on_Hf": 0.12}, "Y": {"effective_coordination_number": 4.98, "oxygen_bond_angstrom": 2.255, "share_of_its_oxygens_on_Si": 0.68, "share_of_its_oxygens_on_Hf": 0.5}}, "Si_O_Si_bridges": 38, "oxygens_on_one_Si": 20, "O_O_bonds": 0}, "structure_from_the_learned_potentials": {"cell_angstrom": [10.5, 10.5, 29.0], "elements": "O Si O Si O O Si Si O Si O Si O O O O Si O O O O Si Si O O O Si O O O O O Si O O O O Si O O O O Si O O Si Si Si O O O Si O O Si O O O O O O Si Si O O O O O Si Si Si Si O Hf O O Hf O O O Hf Hf O O O Hf O Hf O Hf O O Hf O O O O Hf O O O O O Hf Hf O O Hf Hf O O Hf Hf O Hf O O Hf O O O O O O O O Hf O Hf O Hf O O O O O O Hf O O O Hf Hf Hf Y O Y Y O O Li O Y O O Li O O Y O O Y", "tags": "001110000111110001010111100110010101011101101011111100110110000000000011112222222112121111212222121111112121222222222121111222211122121211112111111111111111111111", "positions_angstrom": [[10.264, 2.8, 5.519], [2.263, 7.018, 7.063], [5.531, 5.245, 12.382], [8.242, 2.489, 16.398], [5.018, 9.473, 10.938], [3.798, 2.827, 8.308], [10.419, 5.594, 7.558], [8.931, 3.667, 6.027], [3.517, 6.931, 6.06], [5.147, 9.285, 12.585], [5.256, 1.507, 10.17], [4.007, 2.477, 9.871], [8.904, 4.293, 12.127], [7.422, 10.342, 10.429], [2.628, 7.058, 8.643], [5.298, 7.05, 7.884], [6.586, 6.3, 8.476], [8.181, 8.065, 16.107], [7.691, 7.498, 8.541], [8.786, 6.632, 10.771], [1.378, 5.684, 6.88], [9.306, 8.582, 15.012], [5.46, 2.182, 15.538], [9.043, 2.566, 9.999], [0.663, 0.246, 11.166], [4.754, 1.205, 6.366], [3.985, 2.627, 6.704], [5.012, 2.913, 16.884], [9.404, 7.963, 13.503], [5.816, 10.239, 8.337], [1.142, 0.468, 6.149], [3.768, 9.667, 13.328], [9.658, 3.0, 8.589], [2.141, 3.311, 15.574], [2.437, 2.69, 6.155], [2.197, 1.673, 13.032], [10.167, 6.987, 8.335], [5.356, 6.254, 13.716], [4.189, 3.914, 10.652], [8.089, 1.067, 17.24], [7.506, 3.908, 5.241], [1.918, 8.538, 10.632], [5.914, 10.478, 9.971], [3.308, 9.922, 7.459], [8.673, 1.627, 12.434], [5.055, 7.336, 6.296], [0.77, 9.52, 10.072], [9.079, 7.482, 9.462], [6.184, 5.631, 9.928], [7.057, 2.44, 15.221], [9.756, 8.867, 10.112], [4.884, 5.365, 10.894], [1.452, 8.335, 6.555], [1.031, 9.946, 8.555], [2.366, 7.004, 10.252], [3.834, 6.567, 10.837], [5.306, 8.948, 6.073], [1.29, 6.049, 10.932], [5.471, 7.731, 13.044], [5.923, 6.235, 5.431], [10.247, 4.506, 8.741], [1.723, 9.815, 7.134], [6.281, 4.722, 6.002], [6.855, 5.044, 7.492], [4.933, 3.802, 6.074], [8.547, 2.899, 7.41], [9.44, 5.187, 6.337], [0.447, 2.175, 8.004], [0.943, 2.064, 6.434], [4.836, 10.209, 7.031], [1.52, 1.595, 11.572], [9.332, 2.837, 11.608], [10.133, 2.526, 18.524], [1.038, 9.292, 17.435], [0.621, 6.374, 23.696], [0.616, 8.816, 23.757], [9.371, 2.428, 23.334], [2.367, 6.423, 21.737], [4.116, 6.373, 23.694], [2.368, 1.176, 21.753], [2.367, 7.669, 23.326], [4.012, 3.963, 18.248], [9.189, 6.037, 18.172], [9.367, 9.148, 21.944], [6.429, 10.181, 13.054], [5.87, 2.428, 23.335], [2.779, 8.357, 16.786], [6.079, 1.241, 19.675], [0.271, 8.315, 15.781], [2.179, 6.279, 19.562], [5.864, 6.427, 21.736], [2.586, 5.458, 17.739], [0.62, 5.01, 22.219], [2.368, 3.894, 21.937], [7.619, 8.816, 23.759], [0.618, 3.572, 23.753], [5.872, 10.476, 18.123], [9.368, 7.672, 23.327], [7.783, 2.421, 19.645], [2.642, 10.342, 18.232], [0.962, 7.772, 18.96], [5.553, 5.418, 17.988], [4.449, 2.478, 19.596], [9.29, 7.548, 19.393], [4.118, 10.262, 22.235], [7.631, 10.405, 20.182], [9.371, 6.424, 21.74], [8.917, 4.128, 19.069], [7.619, 10.264, 22.237], [5.87, 3.898, 21.94], [7.619, 1.13, 23.712], [2.369, 2.426, 23.335], [0.618, 10.262, 22.236], [9.372, 3.894, 21.935], [7.622, 5.01, 22.216], [0.622, 1.129, 23.712], [4.116, 8.814, 23.755], [9.275, 0.837, 19.431], [4.119, 1.128, 23.71], [4.242, 10.456, 20.135], [3.992, 5.126, 20.072], [7.965, 3.867, 17.278], [0.694, 0.386, 20.055], [5.869, 9.152, 21.947], [7.622, 3.573, 23.75], [5.869, 1.18, 21.753], [5.867, 7.67, 23.326], [5.688, 8.355, 16.796], [6.961, 9.88, 16.379], [4.117, 7.628, 19.404], [4.118, 5.01, 22.218], [2.367, 9.149, 21.944], [7.504, 5.122, 20.134], [9.369, 1.175, 21.754], [9.601, 9.413, 18.449], [7.616, 6.376, 23.69], [5.343, 0.523, 15.637], [2.638, 1.22, 19.672], [0.571, 5.172, 20.062], [4.488, 2.494, 14.288], [4.118, 3.571, 23.751], [0.906, 2.391, 16.745], [4.308, 9.11, 18.12], [5.808, 6.441, 19.672], [10.241, 6.058, 12.424], [3.889, 5.868, 14.374], [2.209, 6.49, 15.712], [2.696, 3.929, 13.649], [2.29, 2.692, 18.31], [1.188, 5.522, 14.034], [7.575, 5.332, 11.33], [9.695, 2.681, 15.757], [8.456, 9.967, 12.249], [7.306, 7.658, 19.173], [1.233, 0.513, 16.208], [6.992, 1.665, 13.319], [0.494, 2.853, 11.664], [8.618, 10.063, 14.842], [3.138, 0.592, 14.657], [6.533, 5.912, 14.73], [2.633, 1.826, 10.425], [7.18, 6.204, 16.698]]}, "structure_after_r2SCAN": {"cell_angstrom": [10.5, 10.5, 29.0], "elements": "O Si O Si O O Si Si O Si O Si O O O O Si O O O O Si Si O O O Si O O O O O Si O O O O Si O O O O Si O O Si Si Si O O O Si O O Si O O O O O O Si Si O O O O O Si Si Si Si O Hf O O Hf O O O Hf Hf O O O Hf O Hf O Hf O O Hf O O O O Hf O O O O O Hf Hf O O Hf Hf O O Hf Hf O Hf O O Hf O O O O O O O O Hf O Hf O Hf O O O O O O Hf O O O Hf Hf Hf Y O Y Y O O Li O Y O O Li O O Y O O Y", "tags": "001110000111110001010111100110010101011101101011111100110110000000000011112222222112121111212222121111112121222222222121111222211122121211112111111111111111111111", "positions_angstrom": [[10.264, 2.8, 5.519], [2.263, 7.018, 7.063], [5.614, 5.12, 12.228], [8.625, 2.706, 15.78], [5.103, 9.579, 11.038], [3.798, 2.827, 8.308], [10.419, 5.594, 7.558], [8.931, 3.667, 6.027], [3.517, 6.931, 6.06], [5.3, 9.194, 12.637], [5.288, 1.551, 10.17], [3.982, 2.439, 9.847], [8.948, 4.247, 12.074], [7.443, 10.425, 10.434], [2.628, 7.058, 8.643], [5.298, 7.05, 7.884], [6.586, 6.3, 8.476], [8.451, 8.178, 15.608], [7.691, 7.498, 8.541], [8.79, 6.592, 10.753], [1.378, 5.684, 6.88], [9.711, 8.67, 14.687], [5.807, 2.415, 14.898], [9.029, 2.551, 9.97], [0.656, 0.182, 11.157], [4.754, 1.205, 6.366], [3.985, 2.627, 6.704], [5.366, 3.267, 16.156], [9.811, 7.976, 13.216], [5.816, 10.239, 8.337], [1.142, 0.468, 6.149], [3.963, 9.517, 13.467], [9.658, 3.0, 8.589], [2.754, 2.995, 15.13], [2.437, 2.69, 6.155], [2.397, 1.607, 12.84], [10.167, 6.987, 8.335], [5.635, 6.183, 13.508], [4.082, 3.876, 10.661], [8.576, 1.286, 16.635], [7.506, 3.908, 5.241], [1.903, 8.471, 10.644], [5.94, 10.52, 9.965], [3.308, 9.922, 7.459], [8.7, 1.597, 12.326], [5.055, 7.336, 6.296], [0.781, 9.466, 10.054], [9.075, 7.449, 9.457], [6.17, 5.565, 9.866], [7.423, 2.553, 14.664], [9.753, 8.847, 10.083], [4.876, 5.307, 10.808], [1.452, 8.335, 6.555], [1.031, 9.946, 8.555], [2.371, 6.951, 10.227], [3.837, 6.518, 10.828], [5.306, 8.948, 6.073], [1.305, 5.928, 10.784], [5.645, 7.612, 12.761], [5.923, 6.235, 5.431], [10.247, 4.506, 8.741], [1.723, 9.815, 7.134], [6.281, 4.722, 6.002], [6.855, 5.044, 7.492], [4.933, 3.802, 6.074], [8.547, 2.899, 7.41], [9.44, 5.187, 6.337], [0.447, 2.175, 8.004], [0.943, 2.064, 6.434], [4.836, 10.209, 7.031], [1.567, 1.53, 11.487], [9.391, 2.804, 11.56], [10.486, 2.725, 17.957], [1.379, 9.554, 17.147], [0.946, 6.452, 22.956], [0.94, 8.894, 23.017], [9.695, 2.506, 22.594], [2.691, 6.502, 20.997], [4.441, 6.451, 22.954], [2.692, 1.254, 21.013], [2.691, 7.748, 22.586], [4.276, 4.161, 17.515], [9.607, 6.216, 17.603], [9.692, 9.226, 21.204], [6.672, 9.916, 13.259], [6.194, 2.506, 22.595], [2.998, 8.461, 16.575], [6.459, 1.396, 18.945], [0.637, 8.446, 15.481], [2.475, 6.463, 18.866], [6.189, 6.506, 20.996], [2.816, 5.635, 17.056], [0.944, 5.089, 21.479], [2.692, 3.972, 21.198], [7.943, 8.894, 23.019], [0.943, 3.651, 23.014], [6.34, 10.596, 17.425], [9.692, 7.75, 22.587], [8.122, 2.558, 18.99], [3.294, 10.8, 17.221], [1.176, 7.98, 18.648], [5.813, 5.614, 17.28], [4.822, 2.61, 18.8], [9.519, 7.761, 18.795], [4.442, 10.341, 21.495], [7.972, 10.509, 19.47], [9.695, 6.502, 21.0], [9.372, 4.328, 18.524], [7.944, 10.342, 21.497], [6.194, 3.977, 21.2], [7.944, 1.209, 22.972], [2.693, 2.504, 22.595], [0.942, 10.341, 21.496], [9.696, 3.972, 21.196], [7.946, 5.088, 21.476], [0.946, 1.207, 22.972], [4.44, 8.892, 23.015], [9.534, 0.973, 18.575], [4.444, 1.206, 22.971], [4.574, 10.552, 19.399], [4.286, 5.238, 19.356], [8.373, 4.058, 16.707], [1.143, 0.402, 18.992], [6.194, 9.23, 21.208], [7.946, 3.651, 23.01], [6.193, 1.258, 21.013], [6.192, 7.748, 22.586], [5.849, 8.587, 15.962], [7.176, 10.004, 15.522], [4.428, 7.782, 18.799], [4.442, 5.088, 21.478], [2.691, 9.227, 21.204], [7.815, 5.262, 19.42], [9.693, 1.253, 21.014], [9.82, 9.509, 17.804], [7.941, 6.454, 22.95], [5.522, 0.83, 15.18], [3.051, 1.414, 18.896], [0.921, 5.216, 19.363], [5.007, 2.657, 13.523], [4.442, 3.649, 23.011], [1.157, 2.592, 16.207], [4.712, 9.293, 17.498], [6.057, 6.574, 18.972], [10.353, 5.931, 12.342], [4.218, 5.847, 14.229], [2.486, 6.83, 15.172], [3.078, 3.974, 13.291], [2.548, 2.982, 17.771], [1.489, 5.467, 13.789], [7.592, 5.297, 11.358], [10.06, 3.008, 15.104], [8.712, 9.961, 12.104], [7.531, 7.75, 18.374], [1.218, 0.68, 15.863], [6.827, 1.803, 12.618], [0.545, 2.784, 11.576], [9.11, 10.163, 14.404], [3.321, 0.706, 14.591], [6.982, 5.857, 14.274], [2.617, 1.697, 10.266], [7.634, 6.243, 16.235]]}, "run_times": ["melt and quench of 2 cells with the learned potential PET-MAD, 64 runs (162 atoms): 1,920 to 5,790 s each on 4 vCPUs (AMD EPYC, Intel Xeon).", "r²SCAN relaxation, 128 runs (162 atoms): 92 to 1,271 s each on 16 vCPUs (AMD EPYC, Intel Xeon).", "HSE06 single point, 4 runs (162 atoms): 438 to 804 s each on 16 vCPUs (AMD EPYC, Intel Xeon)."]}